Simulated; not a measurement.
{"formula": "SbH", "space_group": "C2/m", "property": "effective masses", "method": {"name": "r²SCAN+rVV10 without spin–orbit coupling or phonons, as the bare bands' conductivity masses, averaged over each edge's carriers at 300 K", "program": "The DFT code and BoltzTraP2 26.3.1", "known_error": "In our tests against HSE06 with spin–orbit coupling, r²SCAN's mean masses were 8% off for the electrons of 12 semiconductors and 13% off for the holes of nine, which were mostly too light."}, "notes": ["The layers lie in the ab plane.", "A carrier's mass is the harmonic mean over directions.", "The distance to the next band is the least at one k-point, among the states within 0.1 eV of the edge.", "Spin–orbit coupling on its heavy atoms can change the masses markedly.", "Values are capped at 50 mₑ. A heavier mass is only rough, and the interpolation's noise can make it far too light.", "Coordinates of k are in the reciprocal axes of the conventional cell.", "The remaining notes are on the crystal's structure and ground state.", "The gap in r²SCAN+rVV10 is typically 20 to 30% too narrow, by our tests.", "With spin–orbit coupling a gap in r²SCAN+rVV10 is usually too narrow, so it needn't be nearer the real one than the gap without."], "structure": {"cell": {"a": 7.058, "b": 4.076, "c": 7.769, "beta": 106.09}, "sites": [["Sb", "4i", 0.1999, 0, 0.1085], ["H", "4i", 0.0359, 0, 0.4726]], "relaxed_in": "r²SCAN+rVV10", "starting_structure": "a calculated one from the Alexandria database"}, "values": {"electron_mass_mₑ": 0.34, "electron_masses_by_direction_mₑ": {"along b": 0.18, "at 6° from a": 0.34, "at 6° from the normal to the ab plane": 3.7}, "electron_mass_within_layers_mₑ": 0.24, "electron_density_of_states_mass_mₑ": 1.2, "effective_density_of_conduction_states_at_300_K_per_cm3": 3.4e+19, "conduction_bottom_at": "near k = (0.6, 0, −0.67)", "distance_to_the_next_conduction_band_eV": 1.49, "hole_mass_mₑ": 0.39, "hole_masses_by_direction_mₑ": {"along a": 0.26, "along b": 0.26, "normal to the ab plane": "over 50"}, "hole_mass_within_layers_mₑ": 0.26, "hole_density_of_states_mass_mₑ": 1.9, "effective_density_of_valence_states_at_300_K_per_cm3": 6.5e+19, "valence_top_at": "Γ", "distance_to_the_next_valence_band_eV": 0.0}, "ground_state": {"method": "r²SCAN+rVV10", "program": "dft", "energy_above_hull_meV_per_atom": 72, "magnetic_order": "none"}, "notes_on_the_results": {"notes": ["Holes, whose edge lies at Γ: 0.26 mₑ along a, 0.26 along b and over 1200 normal to the ab plane, with a harmonic mean of 0.39. Within the layers the harmonic mean is 0.26. Their density-of-states mass, with all bands and valleys, is 1.89 mₑ. At the edge's own wavevector, the next band lies 0.01 eV lower. Among the states within 0.1 eV of the edge, that vertical distance falls to zero."]}, "run_times": {"this_property": ["r²SCAN+rVV10 single point with band energies, 6 runs (4 atoms, 100 k-points): from 5 s (bands at 1 k-point) to 12 s (bands at 320 k-points) on 4 vCPUs (Intel Xeon), summing to 57 s.", "BoltzTraP2, band interpolation and Boltzmann transport (4 atoms, 4 bands, 656 irreducible k-points): 11 s on 4 vCPUs (AMD EPYC).", "Together these used 4.5 vCPU-minutes."]}}